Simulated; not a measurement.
{"formula": "Hg7InS6Cl5", "space_group": "P-1", "property": "relaxed structure and ground state", "method": {"name": "vdW-DF-cx", "program": "VASP 6.6.1", "in_general": "The crystal is relaxed with density functional theory in VASP, a plane-wave PAW code, using vdW-DF-cx, a nonlocal van der Waals functional, with spin. DFT starts from a learned potential's guess (PET-MAD or PET-OMat) where that lies near the starting structure, and from the starting structure too where the guess goes far. A few collinear magnetic orders are tried wherever a moment survives, and the relaxation keeps the starting symmetry unless such an order lowers it. All this is at 0 K, for perfectly ordered crystals, without zero-point energy, spin–orbit coupling or a Hubbard U. VASP gives the energies, forces and stresses, and our own optimiser moves the atoms and the cell, with the stress corrected for the finite cutoff."}, "values": {"volume_Å3_per_atom": 25.14, "density_g_per_cm3": 6.57, "formation_energy_eV_per_atom": -0.506, "band_gap_eV": 1.52, "least_direct_gap_eV": 1.54, "magnetic_order": "none"}, "structure": {"cell": {"a": 7.422, "b": 10.402, "c": 13.733, "alpha": 108.91, "beta": 105.28, "gamma": 93.41}, "sites": [["Hg", "1a", 0, 0, 0], ["Hg", "1h", 0.5, 0.5, 0.5], ["Hg", "2i", 0.0235, 0.3897, 0.6603], ["Hg", "2i", 0.2148, 0.3665, 0.9427], ["Hg", "2i", 0.2835, 0.1197, 0.5614], ["Hg", "2i", 0.31, 0.7091, 0.9386], ["Hg", "2i", 0.3728, 0.9584, 0.2293], ["Hg", "2i", 0.3769, 0.4593, 0.2295], ["In", "2i", 0.1171, 0.8626, 0.6778], ["S", "2i", 0.0403, 0.4996, 0.8506], ["S", "2i", 0.1327, 0.2896, 0.5057], ["S", "2i", 0.1298, 0.8313, 0.066], ["S", "2i", 0.3624, 0.6268, 0.3925], ["S", "2i", 0.368, 0.2673, 0.0724], ["S", "2i", 0.3937, 0.9269, 0.6011], ["Cl", "2i", 0.0267, 0.9204, 0.3277], ["Cl", "2i", 0.1382, 0.2062, 0.2478], ["Cl", "2i", 0.2581, 0.6427, 0.6678], ["Cl", "2i", 0.3241, 0.9745, 0.8689], ["Cl", "2i", 0.4839, 0.32, 0.8305]], "relaxed_in": "vdW-DF-cx", "starting_structure": "a measured one from the Crystallography Open Database", "before_relaxation": {"space_group": "P-1", "cell": {"a": 7.374, "b": 10.452, "c": 13.752, "alpha": 109.41, "beta": 105.26, "gamma": 93.75}, "sites": [["Hg", "1a", 0, 0, 0], ["Hg", "1h", 0.5, 0.5, 0.5], ["Hg", "2i", 0.0148, 0.3855, 0.6596], ["Hg", "2i", 0.2109, 0.3607, 0.9411], ["Hg", "2i", 0.2867, 0.1203, 0.5649], ["Hg", "2i", 0.3077, 0.7033, 0.9374], ["Hg", "2i", 0.3717, 0.9579, 0.2282], ["Hg", "2i", 0.3756, 0.4559, 0.2281], ["In", "2i", 0.1152, 0.8596, 0.675], ["S", "2i", 0.0421, 0.4943, 0.851], ["S", "2i", 0.1317, 0.2855, 0.5098], ["S", "2i", 0.1322, 0.8337, 0.0635], ["S", "2i", 0.3645, 0.6214, 0.3912], ["S", "2i", 0.3704, 0.2683, 0.071], ["S", "2i", 0.3945, 0.9292, 0.6024], ["Cl", "2i", 0.0248, 0.9227, 0.3256], ["Cl", "2i", 0.1414, 0.2077, 0.2518], ["Cl", "2i", 0.2512, 0.6418, 0.6649], ["Cl", "2i", 0.3202, 0.9719, 0.8652], ["Cl", "2i", 0.4873, 0.3219, 0.8307]]}}, "measured": ["Measured at an unlisted temperature: a = 7.374 Å, b = 10.452 Å, c = 13.752 Å, α = 109.41°, β = 105.26° and γ = 93.75° (Liu et al., Inorganic Chemistry, 2012; COD 4328966). The relaxed volume is 0.5% larger. In the measured cell, the relaxed fractional coordinates put every atom within 0.09 Å of its measured place."], "notes_on_the_results": {"notes": ["Relaxed Hg₇InS₆Cl₅: space group P-1, 38 atoms in the primitive cell, 25.14 Å³ per atom, 6.57 g/cm³", "Neighbours: Hg1 and Hg5 have 2 S at 2.37 to 2.38 Å (172 to 180° apart) and 2 Cl at 3.15 to 3.23 Å [HgS₂Cl₂, with angles of 83 to 180°; more Cl from 3.34 Å]. Hg2 has 2 S at 2.36 Å (180° apart) [2 more S at 3.43 Å]. Hg3 has 3 S (1 at 2.41, 1 at 2.45 and 1 at 2.74 Å) and 1 Cl at 3.03 Å [HgS₃Cl, with angles of 80 to 158°; 1 more Cl at 3.29 Å]. Hg4 has 3 S (1 at 2.38, 1 at 2.41 and 1 at 3.14 Å, the nearest two 166° apart) and 1 Cl at 2.80 Å [HgS₃Cl, with angles of 80 to 166°; 1 more S at 3.76 Å]. Hg6 has 3 S (1 at 2.44, 1 at 2.54 and 1 at 2.59 Å) and 2 Cl at 3.21 and 3.26 Å [1 more Cl at 3.46 Å]. Hg7 has 2 S at 2.38 and 2.39 Å (175° apart) and 4 Cl at 3.06 to 3.26 Å. Hg8 has 3 S (1 at 2.38, 1 at 2.40 and 1 at 3.11 Å, the nearest two 172° apart) and 3 Cl (1 at 2.90, 1 at 3.12 and 1 at 3.20 Å). In has 4 Cl (1 at 2.51, 2 at 2.55 and 1 at 2.57 Å) and 2 S at 2.63 and 2.68 Å [InCl₄S₂ octahedron, angles 81 to 99°]. S1 has 4 Hg (3 at 2.38 to 2.59 and 1 at 3.11 Å). S2 and S6 have 2 Hg at 2.37 to 2.41 Å and 1 In at 2.63 to 2.68 Å. S3 has 4 Hg (3 at 2.37 to 2.54 and 1 at 3.14 Å). S4 has 3 Hg (1 at 2.36, 1 at 2.38 and 1 at 2.74 Å, the nearest two 93° apart). S5 has 3 Hg (1 at 2.40, 1 at 2.41 and 1 at 2.44 Å). Cl1 has 1 In at 2.57 Å and 4 Hg at 3.15 to 3.29 Å. Cl2 has 1 In at 2.55 Å and 3 Hg (1 at 3.18, 1 at 3.20 and 1 at 3.23 Å). Cl3 and Cl4 have 1 In at 2.51 to 2.55 Å and 2 Hg at 3.03 to 3.21 Å. Cl5 has 4 Hg at 2.80 to 3.26 Å. The shortest Hg–Hg distance is 3.46 Å and Hg–In 3.81 Å.", "Formation energy: −0.506 eV per atom, from β-Hg (space group I4/mmm; vdW-DF-cx puts this form 13 meV per atom lower than α-Hg), tetragonal In (space group I4/mmm), orthorhombic S₈ (space group Fddd) and Cl₂ molecules.", "Magnetism: no moments survive from a start with parallel spins.", "Band gap (vdW-DF-cx): 1.52 eV, indirect, from the zone-boundary point k = (0, 0.5, −0.5) to Γ. The least direct gap is 1.54 eV, at Γ. Here k is in the reciprocal axes of the conventional cell."]}, "run_times": {"this_calculation": ["The learned potential PET-MAD, first guess at the structure, which DFT may not use (38 atoms): 15 s on 4 vCPUs (AMD EPYC).", "VASP, vdW-DF-cx single point (38 atoms, 8 k-points, spin-polarised, light settings): 8.9 min on 32 vCPUs (Intel Xeon).", "The learned potential PET-OMat, finite-difference Hessian to precondition DFT's relaxation, 2 runs (38 atoms): 18 to 22 s each on 4 vCPUs (AMD EPYC).", "VASP, vdW-DF-cx relaxation, 2 runs (38 atoms): 30 min (8 k-points, 5 steps) and 50 min (36 k-points, 3 steps) on 32 vCPUs (AMD EPYC).", "VASP, vdW-DF-cx single point with band energies (38 atoms, 12 k-points, bands at 103 k-points): 65 min on 32 vCPUs (AMD EPYC).", "Together these used 82 vCPU-hours."]}}